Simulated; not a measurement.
{"formula": "LiGdMnO3", "space_group": "Cmcm", "property": "relaxed structure and formation energy", "method": {"name": "r²SCAN+U (U = 1.7 eV on Mn)", "program": "dft", "known_error": "On oxides and halides with a U in our tests, it missed measured formation enthalpies by 0.03 eV per atom and volumes by 1% on average. Its competing phases and elements may have used any of our builds. Put on one zero, their energies agreed within 0.13 meV per atom in nine of ten, but about one magnetic run in fifty ended in another state."}, "notes": ["A learned potential took the relaxation's first steps, and DFT finished it. No distortion of lower symmetry was looked for, except any that an order of spins or orbitals brings, so the crystal may be unstable against one.", "The hull is built from a list of measured and predicted phases of these elements, in the same method. Most of those were relaxed by a learned potential and then loosely by DFT, which in a few left the potential's cell as it was.", "The energies of the metals with a U, and of O₂, F₂ and Cl₂, each have a shift that is fitted to measured formation enthalpies.", "A label such as O1 counts that element's sites, in the structure's order.", "The formation energy is relative to bcc Li, ferromagnetic hcp Gd, Mn's fitted energy and O₂'s fitted energy.", "Our list of phases has no other structure of this formula, so none was compared.", "In our tests on oxides, the gap in r²SCAN with a U missed measured ones by 0.5 eV on average, and was about as often too wide as too narrow.", "r²SCAN+U can choose the wrong magnetic order, or give one to a crystal that really has none."], "caution": "Some of these results are doubtful; see the notes after them.", "values": {"formation_energy_eV_per_atom": -2.454, "energy_above_hull_meV_per_atom": 299, "band_gap_eV": 0.24, "gap_is_direct": false, "least_direct_gap_eV": 0.75, "density_g_per_cm3": 6.17, "volume_Å3_per_atom": 11.99, "magnetic_order": "ferrimagnetic", "kind_of_order_is_decided_in_this_method": false, "net_moment_μB_per_formula_unit": 2.0, "dimensions_of_bonding": 3, "is_polar": false, "nearest_neighbours_Å": {"Li–O": 1.96, "Gd–O": 2.26, "Mn–O": 2.33}, "neighbours": {"Li": "5 O (1 at 1.96 and 4 at 2.30 Å) and 2 Mn at 2.65 Å [LiO₅ square pyramid]", "Gd": "6 O (2 at 2.26 and 4 at 2.28 Å) [GdO₆ octahedron, angles 86 to 94°]", "Mn": "7 O (4 at 2.33, 2 at 2.44 and 1 at 2.93 Å) and 2 Li at 2.65 Å", "O1": "1 Li at 1.96 Å, 4 Gd at 2.28 Å and 1 Mn at 2.93 Å", "O2": "1 Gd at 2.26 Å, 2 Li at 2.30 Å and 3 Mn (2 at 2.33 and 1 at 2.44 Å)"}, "shortest_distances_of_other_pairs_Å": {"Li–Gd": 3.09, "Gd–Gd": 3.09, "Li–Li": 3.35, "Mn–Mn": 3.35, "Gd–Mn": 3.61}, "lowest_mixture_of_other_formulas": [{"formula": "LiGdO2", "space_group": "Pnma", "share_of_atoms": 0.667, "formation_energy_eV_per_atom": -3.144, "structure_is_from": "the Materials Project"}, {"formula": "MnO", "space_group": "Fm-3m", "share_of_atoms": 0.333, "formation_energy_eV_per_atom": -1.97, "structure_is_from": "the Materials Project"}], "energy_above_that_mixture_meV_per_atom": 299}, "structure": {"cell": {"a": 3.35, "b": 13.89, "c": 6.185}, "sites": [["Li", "4c", 0, 0.35, 0.25], ["Gd", "4a", 0, 0, 0], ["Mn", "4c", 0, 0.7019, 0.25], ["O", "4c", 0, 0.4911, 0.25], ["O", "8f", 0, 0.1629, 0.4972]], "relaxed_in": "r²SCAN+U (U = 1.7 eV on Mn)", "before_relaxation": {"source": "a calculated one from the Open Quantum Materials Database", "space_group": "Cmcm", "cell": {"a": 3.331, "b": 13.764, "c": 6.164}, "sites": [["Li", "4c", 0, 0.3486, 0.25], ["Gd", "4a", 0, 0, 0], ["Mn", "4c", 0, 0.7023, 0.25], ["O", "4c", 0, 0.4947, 0.25], ["O", "8f", 0, 0.1637, 0.5022]]}}, "notes_on_the_results": {"notes": ["Through its 5 O, Li shares edges with 2 Li, 4 Gd and 4 Mn, and corners with 5 Mn. Through its 6 O, Gd shares edges with 4 Li, 4 Gd and 4 Mn, and corners with 4 Gd (Gd–O–Gd 174°) and 2 Mn. Through its 7 O, Mn shares edges with 4 Li, 4 Gd and 6 Mn, and corners with 5 Li and 2 Gd.", "The magnetic order is undecided, since the lowest states are too close to rank with confidence.", "The gap depends on the order: in r²SCAN+U and on the same k-points, another state, with opposed spins and no net moment, has a gap that is 0.37 eV wider.", "Occupations of the d shells' natural orbitals, out of 1 for each spin, with U = 1.7 eV on Mn: Mn, majority 1.00 × 2, 0.99 × 3 and minority 0.08, 0.06, 0.05, 0.03 × 2.", "The electrons with a U may settle in several states, and this is the lowest that a search found in this cell.", "The band gap runs from the top of the valence bands at the zone-boundary point k = (0.5, 0.5, 0) in the minority spin to the bottom of the conduction bands at Γ in the other. The least direct gap within one spin lies at Γ. Here k is in the reciprocal axes of the conventional cell."]}, "run_times": {"relaxation_and_ground_state": ["The learned potential PET-OMat, first guess at the structure, which DFT may not use (12 atoms): 10 s on 4 vCPUs (AMD EPYC).", "r²SCAN+U single point, 15 runs (spin-polarised): from 9 s (12 atoms, 40 k-points, light settings) to 43 s (12 atoms, 270 k-points) on 4 vCPUs, summing to 5.5 min.", "r²SCAN+U single point, 7 runs (spin-polarised): from 9 s (24 atoms, 40 k-points, light settings) to 26 s (24 atoms, 144 k-points) on 16 vCPUs (AMD EPYC), summing to 1.7 min.", "r²SCAN+U search for the lowest filling of the orbitals, 2 runs (12 atoms, 36 k-points, spin-polarised, light settings): 15 to 30 s each on 4 vCPUs (AMD EPYC).", "r²SCAN+U relaxation, 4 runs (spin-polarised): from 16 s (12 atoms, 160 k-points, 7 steps) to 44 s (24 atoms, 144 k-points, 7 steps) on 16 vCPUs (AMD EPYC), summing to 1.9 min.", "r²SCAN+U single point with band energies, 2 runs (12 atoms, 288 k-points, spin-polarised): 11 s (bands at 28 k-points) and 16 s (bands at 176 k-points) on 16 vCPUs (AMD EPYC).", "Together these used 90 vCPU-minutes."]}}